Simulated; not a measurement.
{"formula": "SrAu5In2", "space_group": "Immm", "property": "optical response and colour of a metal", "method": {"name": "r²SCAN", "program": "dft", "known_error": "In our tests on 21 metals, its reflectance near 633 nm missed the measured one by 4 percentage points in the median, but by 19 to 28 in copper, TiN and AuAl₂, and in an earlier test by 38 in VN."}, "notes": ["The spectrum is that of independent particles, without local fields or spin–orbit coupling. The free electrons' damping isn't calculated, but taken as 0.1 eV. The transitions between bands are smeared by 0.1 eV, and their lifetimes, which would smooth peaks and dips, are left out.", "A reflectance is a flat surface's at normal incidence, and the colour is that of its mirror reflection in daylight. They and ε are means over polarisations. The film is free-standing and has that mean ε, and the sunlight is AM1.5G. The sphere is far smaller than the wavelength, and a value for a range is a mean over photon energy.", "r²SCAN puts the filled d bands of Au too high, so any transitions from them begin too low, in a true metal by some tenths of an eV.", "The lowest plasmon is taken as the first energy at which ε₁ rises through zero with an ε₂ under 2, or under 5 if that zero is sharp. The strongest peak of energy loss can lie far higher. Over 8 eV ε₁ often grazes zero, so the plasmon can be many eV wide, and another zero could have counted. Its energy hasn't been tested against measurement."], "structure": {"cell": {"a": 4.272, "b": 7.073, "c": 11.992}, "sites": [["Sr", "2a", 0, 0, 0], ["Au", "2d", 0.5, 0, 0.5], ["Au", "8l", 0, 0.2014, 0.3798], ["In", "4j", 0.5, 0, 0.2606]], "relaxed_in": "r²SCAN", "starting_structure": "a calculated one from the Alexandria database"}, "values": {"unscreened_plasma_energy_of_free_electrons_eV": 5.32, "least_unscreened_plasma_energy_over_polarisations_eV": 4.84, "polarisation_of_plasmon_and_onset": "along b", "lowest_plasmon_eV": 9.56, "interband_onset_eV": null, "reflectance_percent": {"450 nm": 69, "550 nm": 70, "633 nm": 70, "650 nm": 70}, "permittivity_at_633_nm": {"ε1": -13, "ε2": 17}, "interband_ε2": {"0.5 eV": 93, "0.75 eV": 61, "1 eV": 35, "1.25 eV": 29, "1.5 eV": 23, "2 eV": 17, "3 eV": 6.0, "5 eV": 4.1}, "plasmonic_quality_−ε1/ε2_at_633_nm": 0.74, "colour_CIELAB": {"L*": 87, "a*": -2, "b*": 2, "C*": 3}, "sunlight_absorbed_by_an_opaque_piece_percent": 28, "daylight_through_a_10_nm_film_percent": 26, "width_of_hyperbolic_range_eV": 0.0, "absorption_of_a_small_sphere_in_water_um2_per_um3": {"400 to 700 nm": 22, "700 to 1350 nm": 3.9}, "mean_interband_ε2_from_800_to_2500_nm": 44}, "ground_state": {"method": "r²SCAN", "program": "dft", "energy_above_hull_meV_per_atom": 47, "magnetic_order": "none"}, "notes_on_the_results": {"notes": ["The free electrons' plasma energy is 5.32 eV (4.8 along a, 5.8 along b and 5.2 along c). The plasmon is given for light polarised along b, where the crystal conducts best. That polarisation's ε₁ first rises through zero at 6.52 eV, but with an ε₂ of 3.4 that is too damped to count as a plasmon. With such a loss a zero counts only if its width is under a fifth of its energy, and this one's width is more than that energy. The lowest zero that is sharp, or has little loss, is the plasmon at 9.56 eV.", "For light polarised along b, the ε₂ of the transitions between bands is already over 1 at 0.3 eV, the lowest energy that is looked at, so no onset is given. A clear window, in which it stays under 1 just above the plasmon, is looked for only where the plasmon lies under 5 eV.", "At 633 nm, by axis, ε is −7.3 + 22i along a, −17 + 12i along b and −14 + 19i along c. Depending on the polarisation, it reflects 62% along a, 78% along b and 70% along c, a contrast of 16 points.", "The absorption of a small sphere of it in water has no strong, clear peak between 0.5 and 5 eV, but rises to 98 μm² per μm³ by 5 eV. The sphere's plasmon needs ε₁ near −3.5 and a small ε₂.", "From 6.52 eV to 7.38 eV, ε₁ is negative for one polarisation and positive for another, and that is the widest of several such stretches. But to count as hyperbolic it has to be larger in size than ε₂ in both, and no such range is 0.05 eV wide. Within that stretch it comes nearest at 7.08 eV, where ε is 0.06 + 3.0i along a, 0.26 + 3.3i along b and −0.29 + 2.1i along c."]}, "run_times": {"this_property": ["r²SCAN single point with independent-particle optics (8 atoms, 320 k-points, 160-point k-mesh for the optics, 125 bands, k·p interpolation between the k-points): 1.7 min on 4 vCPUs (AMD EPYC)."]}}